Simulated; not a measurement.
{"material": "amorphous SiO₂/largely crystalline HfO₂ with an oxide layer of 75% Lu and 25% La", "family": "dipole layers between amorphous silica and largely crystalline hafnia", "design": {"dopant": "La", "codopant": "Lu", "share": 75}, "added_cations_1e14_per_cm2": {"La": 1.81, "Lu": 5.44}, "method": "Learned potentials made this structure. NEP89 quenched the two films, and PET-MAD relaxed them, and then, with every mass set to 25 u, melted the middle of the stack at 5000 K, held it at 3200 K for 4.5 ps, cooled it to 1400 K in 9 ps and then to 100 K, and relaxed it. r²SCAN at 500 eV (PAW, Γ point, dipole correction) then relaxed it for up to 12 steps, towards 0.12 eV/Å. Atoms tagged 0 stayed where the potentials put them, and those tagged 2 moved as one body. The undoped stacks' and crystalline oxides' values were calculated beforehand in the DFT code, with the same PAW files. A threshold shift is the vacuum step of a blank, which is the same stack with a layer of HfO₂, less this stack's.", "check_against_measurements": "This method missed its check: for six elements, differences between mean shifts were 0.32 V off, where 0.25 was allowed and predicting no change gives 0.44. That supports a large change's direction, and not its size. The other quantities are unchecked. No measured shift was compared for Lu.", "limits": "There is no silicon channel, gate metal or fixed charge, and the layer was put at the interface by hand. The potentials have no explicit long-range electrostatics. PET-MAD's energies favour large dipoles more than r²SCAN's do, so it probably exaggerates differences between layers. The slab's free faces can set its gap. The melt's height is fixed by an assumed volume for each oxide, which the added thickness mostly repeats.", "note": "This is one small glass. Its step scatters from glass to glass by 0.6 to 1.2 V, depending on the layer, so only the mean of many is a prediction. A state's shares are as the DFT code divides it among the atoms, and another division would give other shares.", "zero_of_the_shifts": "The blank only adds HfO₂ to HfO₂, which should shift nothing, yet its vacuum step lies 0.26 ± 0.05 V from that of the stack with no layer, for an unknown cause. So the zero of these shifts is unsure by about that much, and those from the blank were mostly more negative than the measured ones.", "threshold_shift_of_all_cells_V": {"mean": -0.294, "standard_error": 0.073, "cells": 128, "mean_from_the_stack_with_no_layer": -0.029}, "r2SCAN": {"vacuum_step_hafnia_less_silica_eV": -1.51, "slab_gap_eV": 3.868, "highest_filled_state_shares": {"O": 0.91, "Si": 0.0, "Hf": 0.02, "Lu": 0.03, "La": 0.04}, "lowest_empty_state_shares": {"O": 0.4, "Si": 0.0, "Hf": 0.6, "Lu": 0.0, "La": 0.0}, "threshold_shift_V": -0.33, "largest_force_left_eV_per_angstrom": 0.272, "dopants": {"La": {"effective_coordination_number": 4.19, "oxygen_bond_angstrom": 2.372, "share_of_its_oxygens_on_Si": 0.56, "share_of_its_oxygens_on_Hf": 0.33}, "Lu": {"effective_coordination_number": 5.2, "oxygen_bond_angstrom": 2.195, "share_of_its_oxygens_on_Si": 0.5, "share_of_its_oxygens_on_Hf": 0.61}}, "Si_O_Si_bridges": 39, "oxygens_on_one_Si": 18, "O_O_bonds": 0}, "structure_from_the_learned_potentials": {"cell_angstrom": [10.5, 10.5, 29.0], "elements": "O Si O Si O O Si Si O Si O Si O O O O Si O O O O Si Si O O O Si O O O O O Si O O O O Si O O O O Si O O Si Si Si O O O Si O O Si O O O O O O Si Si O O O O O Si Si Si Si O Hf O O Hf O O O Hf Hf O O O Hf O Hf O Hf O O Hf O O O O Hf O O O O O Hf Hf O O Hf Hf O O Hf Hf O Hf O O Hf O O O O O O O O Hf O Hf O Hf O O O O O O Hf O O O Hf Hf Hf Lu La Lu O O O Lu O O Lu O La Lu O O O O O Lu O", "tags": "00111000011111000101011110011001010101110110101111110011011000000000001111222222211212111121222212111111212122222222212111122221112212121111211111111111111111111111", "positions_angstrom": [[10.264, 2.8, 5.324], [2.263, 7.018, 6.868], [2.547, 4.897, 12.342], [6.208, 10.343, 12.047], [3.903, 6.745, 10.961], [3.798, 2.827, 8.113], [10.419, 5.594, 7.364], [8.931, 3.667, 5.832], [3.517, 6.931, 5.865], [3.692, 6.013, 12.472], [6.268, 9.381, 10.71], [3.184, 2.629, 9.625], [8.208, 4.602, 11.611], [2.491, 1.162, 9.787], [2.628, 7.058, 8.449], [5.298, 7.05, 7.689], [6.586, 6.3, 8.281], [8.038, 9.763, 16.307], [7.691, 7.498, 8.346], [7.366, 6.934, 12.237], [1.378, 5.684, 6.685], [9.587, 9.851, 15.528], [3.992, 2.099, 12.428], [9.206, 2.507, 9.811], [0.451, 10.391, 11.051], [4.754, 1.205, 6.172], [3.985, 2.627, 6.509], [6.945, 1.154, 9.726], [10.106, 0.777, 14.879], [5.816, 10.239, 8.142], [1.142, 0.468, 5.954], [2.503, 1.902, 12.938], [9.658, 3.0, 8.394], [0.234, 4.269, 11.395], [2.437, 2.69, 5.96], [9.076, 6.99, 10.425], [10.167, 6.987, 8.14], [7.838, 6.096, 10.981], [4.197, 2.828, 10.933], [4.934, 0.798, 12.116], [7.506, 3.908, 5.046], [2.514, 8.965, 10.28], [6.946, 10.122, 9.342], [3.308, 9.922, 7.264], [9.343, 2.455, 12.62], [5.055, 7.336, 6.102], [1.566, 10.292, 9.906], [9.056, 7.851, 9.039], [6.7, 5.746, 9.835], [7.637, 0.576, 12.257], [8.541, 9.458, 9.238], [1.613, 4.874, 10.967], [1.452, 8.335, 6.36], [1.031, 9.946, 8.36], [2.654, 7.381, 10.033], [2.229, 3.938, 9.814], [5.306, 8.948, 5.878], [1.435, 6.437, 10.574], [5.156, 5.41, 12.989], [5.923, 6.235, 5.236], [10.247, 4.506, 8.546], [1.723, 9.815, 6.939], [6.281, 4.722, 5.808], [6.855, 5.044, 7.297], [4.933, 3.802, 5.879], [8.547, 2.899, 7.215], [9.44, 5.187, 6.142], [0.447, 2.175, 7.809], [0.943, 2.064, 6.239], [4.836, 10.209, 6.836], [4.512, 2.258, 15.293], [9.562, 4.048, 12.442], [7.65, 0.09, 20.272], [0.62, 9.45, 18.564], [0.66, 6.531, 23.89], [0.654, 8.973, 23.952], [9.409, 2.585, 23.529], [2.405, 6.58, 21.932], [4.155, 6.53, 23.889], [2.406, 1.333, 21.948], [2.405, 7.826, 23.521], [0.651, 4.378, 18.178], [6.601, 7.983, 18.715], [9.406, 9.305, 22.139], [4.272, 5.483, 16.062], [5.908, 2.585, 23.529], [4.158, 0.1, 20.309], [5.792, 6.464, 19.771], [1.113, 6.502, 15.409], [9.598, 6.73, 19.854], [5.903, 6.584, 21.931], [4.185, 7.862, 19.785], [0.659, 5.168, 22.414], [2.406, 4.051, 22.132], [7.657, 8.973, 23.954], [0.657, 3.73, 23.948], [5.832, 0.05, 18.186], [9.406, 7.829, 23.522], [9.715, 3.329, 19.119], [5.809, 5.057, 18.384], [2.405, 5.568, 18.044], [4.364, 2.503, 19.339], [5.553, 3.188, 16.171], [5.752, 7.464, 13.153], [4.156, 10.42, 22.43], [0.178, 3.872, 16.396], [9.409, 6.581, 21.935], [5.86, 4.976, 15.117], [7.658, 10.421, 22.432], [5.908, 4.056, 22.135], [7.658, 1.288, 23.907], [2.407, 2.583, 23.53], [0.656, 10.42, 22.43], [9.41, 4.051, 22.13], [7.66, 5.167, 22.411], [0.66, 1.286, 23.906], [4.155, 8.971, 23.95], [9.238, 1.585, 19.821], [4.158, 1.285, 23.905], [4.889, 0.728, 15.358], [9.556, 5.807, 18.06], [7.59, 4.95, 16.061], [4.04, 5.407, 20.33], [5.908, 9.309, 22.142], [7.66, 3.73, 23.944], [5.907, 1.337, 21.948], [5.906, 7.827, 23.521], [2.436, 0.122, 18.333], [7.731, 9.588, 18.393], [9.454, 0.393, 18.296], [4.156, 5.167, 22.413], [2.406, 9.306, 22.139], [7.746, 5.658, 20.196], [9.408, 1.332, 21.949], [0.653, 0.466, 20.23], [7.655, 6.533, 23.885], [9.255, 8.412, 18.855], [2.558, 1.471, 19.802], [0.707, 5.434, 20.221], [0.796, 8.004, 20.086], [4.156, 3.728, 23.946], [5.86, 1.336, 19.804], [2.441, 6.74, 19.768], [4.045, 9.329, 18.431], [9.708, 0.185, 12.724], [1.013, 2.795, 14.656], [5.97, 9.542, 15.581], [6.302, 7.121, 14.933], [3.649, 7.282, 13.483], [9.384, 8.976, 14.163], [2.858, 7.04, 16.238], [1.965, 2.975, 18.714], [7.377, 2.486, 19.265], [7.657, 2.428, 11.064], [4.4, 8.632, 16.612], [9.542, 6.437, 15.398], [3.965, 3.99, 17.755], [2.278, 8.137, 18.103], [6.028, 9.42, 13.392], [4.79, 2.85, 13.729], [9.864, 4.73, 13.828], [0.127, 9.191, 16.587], [7.813, 4.36, 18.154], [3.077, 2.713, 15.909]]}, "structure_after_r2SCAN": {"cell_angstrom": [10.5, 10.5, 29.0], "elements": "O Si O Si O O Si Si O Si O Si O O O O Si O O O O Si Si O O O Si O O O O O Si O O O O Si O O O O Si O O Si Si Si O O O Si O O Si O O O O O O Si Si O O O O O Si Si Si Si O Hf O O Hf O O O Hf Hf O O O Hf O Hf O Hf O O Hf O O O O Hf O O O O O Hf Hf O O Hf Hf O O Hf Hf O Hf O O Hf O O O O O O O O Hf O Hf O Hf O O O O O O Hf O O O Hf Hf Hf Lu La Lu O O O Lu O O Lu O La Lu O O O O O Lu O", "tags": "00111000011111000101011110011001010101110110101111110011011000000000001111222222211212111121222212111111212122222222212111122221112212121111211111111111111111111111", "positions_angstrom": [[10.264, 2.8, 5.324], [2.263, 7.018, 6.868], [2.535, 4.918, 12.324], [6.18, 10.471, 11.884], [3.899, 6.845, 11.027], [3.798, 2.827, 8.113], [10.419, 5.594, 7.364], [8.931, 3.667, 5.832], [3.517, 6.931, 5.865], [3.653, 6.051, 12.516], [6.337, 9.375, 10.658], [3.17, 2.672, 9.591], [8.226, 4.734, 11.57], [2.495, 1.202, 9.755], [2.628, 7.058, 8.449], [5.298, 7.05, 7.689], [6.586, 6.3, 8.281], [8.307, 9.936, 16.054], [7.691, 7.498, 8.346], [7.271, 7.049, 12.151], [1.378, 5.684, 6.685], [9.831, 10.014, 15.292], [3.986, 2.102, 12.261], [9.162, 2.532, 9.803], [0.44, 10.459, 10.964], [4.754, 1.205, 6.172], [3.985, 2.627, 6.509], [6.92, 1.161, 9.726], [10.311, 0.941, 14.671], [5.816, 10.239, 8.142], [1.142, 0.468, 5.954], [2.497, 1.977, 12.786], [9.658, 3.0, 8.394], [0.251, 4.227, 11.313], [2.437, 2.69, 5.96], [9.076, 7.077, 10.416], [10.167, 6.987, 8.14], [7.82, 6.197, 10.944], [4.234, 2.906, 10.822], [4.787, 0.743, 11.822], [7.506, 3.908, 5.046], [2.522, 9.006, 10.267], [6.983, 10.14, 9.291], [3.308, 9.922, 7.264], [9.223, 2.613, 12.595], [5.055, 7.336, 6.102], [1.588, 10.334, 9.872], [9.065, 7.89, 8.998], [6.684, 5.765, 9.827], [7.564, 0.736, 12.213], [8.566, 9.503, 9.137], [1.613, 4.898, 10.929], [1.452, 8.335, 6.36], [1.031, 9.946, 8.36], [2.652, 7.421, 10.031], [2.243, 4.003, 9.759], [5.306, 8.948, 5.878], [1.439, 6.473, 10.579], [5.15, 5.545, 12.996], [5.923, 6.235, 5.236], [10.247, 4.506, 8.546], [1.723, 9.815, 6.939], [6.281, 4.722, 5.808], [6.855, 5.044, 7.297], [4.933, 3.802, 5.879], [8.547, 2.899, 7.215], [9.44, 5.187, 6.142], [0.447, 2.175, 7.809], [0.943, 2.064, 6.239], [4.836, 10.209, 6.836], [4.74, 2.503, 15.042], [9.57, 4.163, 12.376], [7.95, 0.35, 19.958], [0.892, 9.686, 18.281], [0.957, 6.83, 23.56], [0.952, 9.272, 23.621], [9.706, 2.884, 23.199], [2.702, 6.879, 21.601], [4.452, 6.829, 23.558], [2.704, 1.631, 21.617], [2.703, 8.125, 23.19], [0.9, 4.634, 17.833], [6.943, 8.172, 18.338], [9.703, 9.604, 21.808], [4.524, 5.822, 15.972], [6.206, 2.884, 23.199], [4.434, 0.356, 19.978], [6.107, 6.696, 19.417], [1.293, 6.109, 15.5], [9.889, 6.974, 19.545], [6.2, 6.883, 21.6], [4.496, 8.104, 19.411], [0.956, 5.466, 22.083], [2.704, 4.349, 21.802], [7.954, 9.272, 23.623], [0.954, 4.028, 23.618], [6.108, 0.225, 17.878], [9.703, 8.127, 23.192], [10.032, 3.643, 19.002], [6.156, 5.244, 18.088], [2.662, 5.819, 17.797], [4.66, 2.73, 19.032], [5.829, 3.485, 15.787], [5.636, 7.691, 12.927], [4.454, 10.718, 22.099], [0.071, 3.682, 16.367], [9.706, 6.879, 21.604], [6.099, 5.367, 15.0], [7.955, 10.72, 22.102], [6.205, 4.354, 21.804], [7.955, 1.586, 23.576], [2.704, 2.881, 23.199], [0.954, 10.718, 22.1], [9.708, 4.35, 21.8], [7.957, 5.466, 22.081], [0.957, 1.584, 23.576], [4.452, 9.27, 23.62], [9.554, 1.84, 19.479], [4.455, 1.584, 23.575], [5.072, 0.974, 15.267], [9.843, 6.07, 17.746], [7.879, 5.38, 15.822], [4.34, 5.658, 19.99], [6.205, 9.608, 21.812], [7.957, 4.028, 23.614], [6.204, 1.635, 21.617], [6.203, 8.126, 23.19], [2.68, 0.396, 18.002], [8.022, 9.819, 18.11], [9.776, 0.631, 17.953], [4.454, 5.465, 22.082], [2.703, 9.604, 21.808], [8.046, 5.911, 19.894], [9.705, 1.63, 21.618], [0.943, 0.717, 19.921], [7.952, 6.831, 23.554], [9.544, 8.674, 18.602], [2.836, 1.734, 19.473], [0.999, 5.713, 19.909], [1.084, 8.278, 19.805], [4.453, 4.027, 23.615], [6.154, 1.562, 19.458], [2.729, 7.004, 19.456], [4.268, 9.584, 18.097], [9.724, 0.415, 12.579], [1.184, 3.071, 14.547], [6.182, 9.766, 15.389], [6.348, 7.455, 14.676], [3.526, 7.319, 13.533], [9.581, 9.132, 13.935], [2.996, 7.24, 15.922], [2.256, 3.272, 18.444], [7.687, 2.648, 18.814], [7.547, 2.574, 11.016], [4.574, 8.85, 16.309], [9.754, 6.719, 15.196], [4.222, 4.28, 17.551], [2.51, 8.39, 17.803], [5.951, 9.602, 13.25], [4.914, 2.825, 13.414], [9.969, 4.94, 13.68], [0.389, 9.26, 16.275], [8.169, 4.559, 17.827], [3.333, 3.056, 15.673]]}, "run_times": ["melt and quench of 2 cells with the learned potential PET-MAD, 64 runs (164 atoms): 2,063 to 4,478 s each on 4 vCPUs (AMD EPYC, Intel Xeon).", "r²SCAN relaxation, 128 runs (164 atoms): 134 to 1,118 s each on 16 vCPUs (AMD EPYC, Intel Xeon).", "HSE06 single point, 4 runs (164 atoms): 460 to 933 s each on 16 vCPUs (AMD EPYC, Intel Xeon)."]}